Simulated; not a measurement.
{"material": "amorphous B₇₂C₂₁Si₇ at 2.439 g/cm³", "family": "covalent amorphous films", "design": {"base": "B", "second": "Si", "second_percent": 7, "third": "C", "third_percent": 21, "fourth": null, "fourth_percent": 0, "packing": 94}, "nominal_atomic_percent": {"B": 72.0, "C": 21.0, "Si": 7.0}, "method": "One cell of this glass, which learned potentials quenched from the melt and DFT then relaxed. One cell's values scatter about the glass's. Springs hindered gas molecules from forming while it was hot, and where there is Si they also hinder any O from bonding to C or H. The density is an input. So fast a quench leaves far more dangling bonds than a real film has, and the composition may really crystallise or unmix. VASP then calculated the cells in r²SCAN+rVV10 at one k-point, without spin. A cell counts as relaxed if no force is over 0.15 eV/Å. A learned potential proposes how the ions follow a strain or a field, and directions in which it slides are pinned. That can leave one cell's modulus a fifth too high. The moduli are Voigt's averages, an upper bound. Neighbours are counted within 0.4 Å of the sum of their covalent radii but not across four-membered rings, and their means are over the atoms other than hydrogen. The mean bond length averages each kind of bond's median, and leaves out bonds to hydrogen. The formation energy is from the elements' crystals and molecules, whose runs had their own cutoff and k-meshes, with no correction. The electrons' responses are plain r²SCAN's. The spectrum is of independent electrons on a finer mesh, with the empty bands raised by HSE06's shift. The index is at 633 nm, from ε∞ in a finite field, with that spectrum's dispersion. A defect's absorption can pull a cell's index below √ε∞.", "check_against_measurements": {"summary": "Against measurements on deposited films, at their measured densities, this method's mean error, and its root-mean-square error in a change, were: Young's modulus 15% high and 31% (9 cases, and 4 with no value); index 31% high and 76% (10 cases, and 7 with no value); dielectric constant κ 4% low and 23% (13 cases, and 1 with no value). Over amorphous materials of all sorts, they were 1% high and 2% for 50 bond lengths, and 1% high and 13% for 53 coordination numbers. The index did no better than predicting no change. No formation energy or thermal conductivity was compared.", "properties": {"Young's modulus": {"bar": "missed, with an error in a change of 31%, against a bar of 22% and 143% for predicting no change", "least_change_taken_as_resolved": "37%"}, "dielectric constant κ": {"bar": "missed, with an error in a change of 23%, against a bar of 15% and 40% for predicting no change", "least_change_taken_as_resolved": "27%"}, "mean bond length": {"bar": "missed, with an error in a change of 2.7% among films, against a bar of 2% and 22% for predicting no change", "least_change_taken_as_resolved": "4%"}, "mean coordination number": {"bar": "missed, with an error in a change of 13% (15% among films), against a bar of 10% and 69% for predicting no change", "least_change_taken_as_resolved": "17%"}}, "failed": {"refractive index": "an error in a change of 76%, against a bar of 3.5% and 18% for predicting no change"}}, "atoms_in_the_cell": {"B": 72, "C": 21, "Si": 7}, "density_g_per_cm3": 2.439, "youngs_modulus_gpa": 335.763, "mean_coordination": 4.96, "mean_bond_length_angstrom": 1.776, "formation_energy_ev_per_atom": 0.186, "pressure_gpa": -6.627, "bulk_modulus_gpa": 165.475, "shear_modulus_gpa": 144.499, "hse06_gap_between_levels_at_gamma_ev": 0.805, "failures": ["It gave no response to a field. Its ε∞ was very uneven or far too large, as a level in the gap can make it, and is left out."], "structure_from_the_learned_potential": {"cubic_cell_side_angstrom": 9.418, "positions_angstrom": {"B": [[2.648, 8.063, 2.885], [1.129, 4.603, 3.228], [4.544, 3.881, 6.179], [2.972, 3.213, 6.89], [5.864, 7.949, 7.501], [3.201, 6.248, 5.352], [3.033, 7.744, 4.492], [3.831, 8.196, 9.361], [1.694, 5.612, 6.077], [1.756, 1.86, 9.128], [1.908, 7.95, 9.398], [2.806, 0.035, 6.906], [8.771, 6.122, 1.135], [1.929, 1.546, 2.832], [8.695, 5.142, 3.488], [4.399, 0.947, 7.378], [1.996, 4.667, 7.466], [1.591, 3.798, 5.9], [0.455, 5.777, 7.303], [2.288, 0.872, 1.049], [3.792, 4.627, 7.737], [5.841, 3.358, 0.07], [7.671, 8.462, 0.038], [9.173, 3.428, 3.081], [0.278, 7.14, 8.457], [8.755, 4.453, 6.157], [1.989, 4.398, 1.642], [2.883, 7.737, 7.933], [1.027, 5.809, 1.91], [1.096, 3.192, 0.572], [0.51, 4.53, 8.535], [3.247, 0.406, 2.549], [9.221, 8.218, 4.428], [5.524, 8.802, 4.536], [3.956, 9.191, 4.036], [5.029, 7.342, 0.823], [1.395, 0.686, 4.25], [5.624, 2.714, 2.044], [0.35, 4.667, 0.777], [9.209, 9.164, 2.039], [3.694, 4.403, 1.472], [1.238, 2.992, 2.355], [3.069, 6.183, 7.142], [3.873, 0.262, 0.98], [1.279, 8.545, 7.924], [4.689, 0.454, 9.049], [1.152, 0.94, 7.626], [6.524, 4.949, 1.986], [0.25, 7.436, 6.828], [5.763, 0.223, 1.274], [3.155, 3.192, 5.079], [4.644, 6.423, 4.05], [4.777, 4.966, 2.91], [2.8, 1.757, 7.716], [2.672, 9.344, 5.211], [1.484, 8.376, 4.211], [4.304, 8.655, 7.734], [5.603, 1.497, 6.145], [4.635, 5.648, 6.558], [4.487, 4.503, 9.322], [0.86, 0.271, 9.275], [3.556, 1.797, 0.063], [3.034, 1.436, 4.212], [2.164, 4.76, 4.59], [1.835, 7.283, 1.571], [6.213, 0.888, 8.428], [6.804, 2.967, 7.396], [3.947, 4.814, 4.657], [1.416, 9.273, 2.658], [4.914, 5.678, 1.186], [9.358, 2.864, 5.871], [0.151, 1.42, 5.027]], "C": [[6.263, 8.185, 1.192], [7.817, 5.831, 2.341], [6.955, 9.0, 8.008], [6.135, 4.888, 0.318], [8.332, 8.766, 3.242], [4.435, 3.02, 0.769], [5.986, 3.057, 6.127], [8.562, 2.447, 4.241], [5.961, 3.854, 3.019], [8.631, 4.724, 7.66], [9.158, 3.176, 1.477], [8.407, 7.015, 9.303], [6.482, 1.414, 2.031], [5.919, 7.319, 4.232], [6.822, 2.343, 8.748], [8.845, 0.192, 0.618], [6.048, 6.456, 7.027], [8.038, 5.125, 4.957], [8.606, 7.867, 5.811], [6.405, 0.491, 5.235], [9.368, 1.397, 6.588]], "Si": [[7.886, 0.053, 6.469], [7.056, 7.498, 2.703], [7.963, 1.845, 0.823], [7.24, 5.775, 8.435], [7.394, 0.935, 3.661], [7.147, 6.659, 5.508], [7.003, 3.608, 4.584]]}}, "structure_relaxed_by_dft": {"cubic_cell_side_angstrom": 9.418, "positions_angstrom": {"B": [[2.654, 8.038, 2.85], [1.099, 4.624, 3.234], [4.511, 3.89, 6.178], [2.95, 3.247, 6.904], [5.831, 7.981, 7.513], [3.207, 6.241, 5.327], [3.071, 7.733, 4.455], [3.711, 8.224, 0.021], [1.709, 5.633, 6.051], [1.781, 1.78, 9.158], [1.872, 8.008, 9.404], [2.83, 9.406, 6.918], [8.731, 6.131, 1.144], [1.909, 1.57, 2.953], [8.713, 5.184, 3.435], [4.387, 1.004, 7.5], [2.017, 4.716, 7.463], [1.586, 3.847, 5.913], [0.51, 5.793, 7.292], [2.261, 0.278, 0.834], [3.794, 4.647, 7.743], [5.873, 3.369, 0.121], [7.663, 8.477, 0.024], [9.154, 3.38, 3.054], [0.322, 7.154, 8.526], [8.828, 4.603, 6.128], [1.988, 4.42, 1.615], [2.893, 7.756, 7.937], [0.988, 5.784, 1.914], [1.103, 3.113, 0.595], [0.525, 4.555, 8.537], [3.248, 0.437, 2.545], [9.253, 8.197, 4.428], [5.513, 8.796, 4.566], [3.983, 9.205, 4.02], [4.931, 7.34, 0.875], [1.375, 0.631, 4.287], [5.629, 2.704, 2.055], [0.4, 4.667, 0.737], [9.259, 9.181, 2.045], [3.674, 4.383, 1.467], [1.276, 2.963, 2.357], [3.081, 6.217, 7.137], [3.92, 0.348, 1.02], [1.245, 8.548, 7.861], [4.767, 0.486, 9.101], [1.169, 0.949, 7.621], [6.473, 4.948, 2.005], [0.312, 7.459, 6.813], [5.769, 0.265, 1.22], [3.149, 3.196, 5.075], [4.604, 6.45, 4.06], [4.717, 4.955, 2.883], [2.797, 1.797, 7.715], [2.7, 9.291, 5.226], [1.492, 8.321, 4.179], [4.299, 8.706, 7.773], [5.59, 1.531, 6.206], [4.657, 5.682, 6.563], [4.486, 4.493, 9.319], [0.788, 0.257, 9.212], [3.629, 1.821, 9.352], [3.059, 1.428, 4.247], [2.156, 4.745, 4.569], [1.856, 7.198, 1.563], [6.258, 0.911, 8.498], [6.734, 2.941, 7.429], [3.943, 4.79, 4.576], [1.453, 9.314, 2.622], [4.898, 5.687, 1.169], [9.402, 2.855, 5.956], [0.099, 1.399, 4.97]], "C": [[6.205, 8.204, 1.19], [7.757, 5.822, 2.315], [6.979, 9.031, 8.018], [6.129, 4.89, 0.321], [8.337, 8.761, 3.238], [4.437, 3.012, 0.767], [5.987, 3.101, 6.155], [8.52, 2.443, 4.238], [5.928, 3.837, 3.042], [8.666, 4.716, 7.625], [9.164, 3.134, 1.484], [8.401, 7.027, 9.304], [6.511, 1.429, 2.022], [5.922, 7.313, 4.246], [6.871, 2.377, 8.772], [8.822, 0.171, 0.604], [6.055, 6.476, 7.032], [8.068, 5.144, 4.918], [8.61, 7.864, 5.819], [6.379, 0.511, 5.268], [9.407, 1.452, 6.58]], "Si": [[7.867, 0.025, 6.46], [7.028, 7.517, 2.689], [7.985, 1.813, 0.841], [7.231, 5.777, 8.427], [7.35, 0.901, 3.65], [7.161, 6.676, 5.509], [6.993, 3.622, 4.598]]}}, "run_times": ["melt and quenches on learned NEPs in LAMMPS, and an anneal on PET-MAD-S 1.6, 6 runs (100 atoms): 6,566 to 6,778 s each on 4 vCPUs (AMD EPYC).", "r²SCAN+rVV10 relaxation in VASP, 6 runs (100 atoms): 410 to 983 s each on 16 vCPUs (AMD EPYC, Intel Xeon).", "r²SCAN response to a field in VASP, 3 runs (100 atoms): 868 to 1,357 s each on 16 vCPUs (AMD EPYC).", "r²SCAN+rVV10 force constants in VASP, with no result: 321 s on 16 vCPUs (AMD EPYC).", "r²SCAN+rVV10 elastic constants in VASP, 6 runs (100 atoms): 549 to 1,537 s each on 16 vCPUs (AMD EPYC, Intel Xeon).", "HSE06 levels in VASP, 4 runs (100 atoms): 47 to 64 s each on 16 vCPUs (AMD EPYC, Intel Xeon).", "r²SCAN optical spectrum in VASP, 4 runs (100 atoms): 139 to 337 s each on 16 vCPUs (AMD EPYC, Intel Xeon).", "r²SCAN+rVV10 force constants in VASP, 2 runs (100 atoms): 554 to 653 s each on 16 vCPUs (AMD EPYC).", "r²SCAN response to a field in VASP, with no result: 3,322 s on 16 vCPUs (AMD EPYC)."]}